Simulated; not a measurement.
{"formula": "NaBa2AcTe4", "space_group": "P2/m", "property": "band gap", "method": {"name": "HSE06, without phonons or spin–orbit coupling, but for the values that name the coupling", "program": "dft", "known_error": "In our tests on 150 semiconductors to which it gave 1 to 4 eV, HSE06 missed the measured gap by 0.3 eV on average, and was up to about 1 eV too narrow in ionic ones."}, "notes": ["The change that spin–orbit coupling makes to the gap is from HSE06 made self-consistent with it.", "In our tests on 16 gaps under 4 eV, HSE06 with the coupling was 0.2 eV narrower than measured on average, and it can be 1 eV narrower in an ionic crystal."], "structure": {"cell": {"a": 8.303, "b": 4.856, "c": 8.353, "beta": 109.06}, "sites": [["Na", "1a", 0, 0, 0], ["Ba", "1f", 0, 0.5, 0.5], ["Ba", "1g", 0.5, 0, 0.5], ["Ac", "1e", 0.5, 0.5, 0], ["Te", "2m", 0.2544, 0, 0.7658], ["Te", "2n", 0.2491, 0.5, 0.2369]], "relaxed_in": "r²SCAN+rVV10", "starting_structure": "a calculated one from the Alexandria database"}, "values": {"band_gap_eV": 1.78, "gap_type": "direct", "valence_top_at": "Γ", "conduction_bottom_at": "Γ", "least_direct_gap_eV": 1.78, "band_gap_with_spin_orbit_eV": 1.52, "least_direct_gap_with_spin_orbit_eV": 1.52}, "ground_state": {"method": "r²SCAN+rVV10", "program": "dft", "energy_above_hull_meV_per_atom": 29, "band_gap_eV": 1.42, "band_gap_with_spin_orbit_eV": 1.18, "magnetic_order": "none"}, "run_times": {"this_property": ["HSE06 single point with band energies (8 atoms, 54 k-points, bands at 9 k-points): 28 s on 32 vCPUs (Intel Xeon).", "HSE06 single point (8 atoms, 12 k-points): 9 s on 16 vCPUs (Intel Xeon).", "HSE06+SOC single point (8 atoms, 12 k-points): 2.3 min on 32 vCPUs (Intel Xeon).", "Together these used 91 vCPU-minutes."]}}